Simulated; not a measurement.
{"formula": "Cs4Rb3TlI8", "space_group": "R-3m", "property": "relaxed structure and formation energy", "method": {"name": "r²SCAN+rVV10", "program": "our DFT code"}, "notes": ["A learned potential took the relaxation's first steps, and DFT finished it. No distortion of lower symmetry was looked for, except any that an order of spins or orbitals brings, so the crystal may be unstable against one.", "The values with spin–orbit coupling rest on a further run, with no atom moved. All the others leave it out. In our tests on six compounds, our DFT code and VASP differed by 0.01 eV per atom on average in the coupling's effect on the formation energy.", "The hull is built from a list of measured and predicted phases of these elements, in the same method. Most of those were relaxed by a learned potential and then loosely by DFT, which in a few left the potential's cell as it was.", "Without spin–orbit coupling, which lowers free atoms of Tl, Pb, Bi and Po, the cohesive energy is too high.", "A label such as Cs1 counts that element's sites, in the structure's order.", "The formation energy is relative to bcc Cs, bcc Rb, hcp Tl and solid I₂.", "Our list of phases has no other structure of this formula, so none was compared.", "Without spin–orbit coupling, the gap in r²SCAN+rVV10 of a halide of Tl or Pb is typically about 10% too narrow.", "With spin–orbit coupling a gap in r²SCAN+rVV10 is usually too narrow, so it needn't be nearer the real one than the gap without."], "caution": "Some of these results are doubtful; see the notes after them.", "structure": {"cell": {"a": 10.494, "c": 25.892}, "sites": [["Cs", "3a", 0, 0, 0], ["Cs", "9e", 0.5, 0, 0], ["Rb", "9d", 0.5, 0, 0.5], ["Tl", "3b", 0, 0, 0.5], ["I", "6c", 0, 0, 0.2449], ["I", "18h", 0.1637, 0.8363, 0.5769]], "relaxed_in": "r²SCAN+rVV10", "before_relaxation": {"source": "a calculated one from the Alexandria database", "space_group": "R-3m", "cell": {"a": 10.753, "c": 26.412}, "sites": [["Cs", "3a", 0, 0, 0], ["Cs", "9e", 0.5, 0, 0], ["Rb", "9d", 0.5, 0, 0.5], ["Tl", "3b", 0, 0, 0.5], ["I", "6c", 0, 0, 0.2455], ["I", "18h", 0.1635, 0.8365, 0.5774]]}}, "values": {"formation_energy_eV_per_atom": -1.604, "energy_above_hull_meV_per_atom": 29, "cohesive_energy_eV_per_atom": 2.83, "band_gap_eV": 4.17, "density_g_per_cm3": 4.05, "volume_Å3_per_atom": 51.44, "magnetic_order": "none", "formation_energy_with_spin_orbit_eV_per_atom": -1.582, "band_gap_with_spin_orbit_eV": 3.7, "dimensions_of_bonding": 3, "is_polar": false, "nearest_neighbours_Å": {"Tl–I": 3.58, "Rb–I": 3.64, "Cs–I": 3.8}, "neighbours": {"Cs1": "6 I at 3.86 Å [CsI₆ octahedron]", "Cs2": "6 I at 3.80 Å [CsI₆ octahedron, angles 85 to 95°]", "Rb": "6 I (2 at 3.64 and 4 at 3.65 Å) [RbI₆ octahedron, angles 86 to 94°]", "Tl": "6 I at 3.58 Å [TlI₆ octahedron]", "I1": "3 Rb at 3.64 Å and 3 Cs at 3.80 Å", "I2": "1 Tl at 3.58 Å, 2 Rb at 3.65 Å and 3 Cs (2 at 3.80 and 1 at 3.86 Å)"}, "lowest_mixture_of_other_formulas": [{"formula": "CsI", "space_group": "Pm-3m", "share_of_atoms": 0.5, "formation_energy_eV_per_atom": -1.802, "structure_is_from": "the Materials Project"}, {"formula": "RbI", "space_group": "Fm-3m", "share_of_atoms": 0.375, "formation_energy_eV_per_atom": -1.71, "structure_is_from": "the Materials Project"}, {"formula": "TlI", "space_group": "Cmcm", "share_of_atoms": 0.125, "formation_energy_eV_per_atom": -0.724, "structure_is_from": "the Materials Project"}], "energy_above_that_mixture_meV_per_atom": 29}, "notes_on_the_results": {"notes": ["No moments survive from a start with parallel spins.", "Whether the band gap is direct is left open, since the calculated cell is nearly 4 copies of a smaller one, whose bands it folds together."], "on_the_method": {"known_error": "On compounds with a large volume per atom in our tests, it missed measured formation enthalpies by 0.06 eV per atom and volumes by 1.7% on average. Its competing phases and elements may have used any of our builds. Put on one zero, their energies agreed within 0.13 meV per atom in nine of ten, but about one magnetic run in fifty ended in another state."}}, "run_times": {"relaxation_and_ground_state": ["The learned potential PET-MAD, first guess at the structure, which DFT may not use (16 atoms): 8 s on 4 vCPUs (AMD EPYC).", "Our DFT code, r²SCAN+rVV10 single point, 2 runs (16 atoms): 15 s (2×2×2 k-mesh) and 26 s (16 k-points, spin-polarised) on 4 vCPUs (Intel Xeon).", "Our DFT code, r²SCAN+rVV10 relaxation, 2 runs (16 atoms): 8 s (4×4×4 k-mesh, 2 steps) and 10 s (16 k-points, 4 steps) on 16 vCPUs.", "Our DFT code, r²SCAN+rVV10 single point with band energies, 2 runs (16 atoms, 16 k-points): 6 s (bands at 13 k-points) and 10 s (bands at 9 k-points) on 16 vCPUs.", "Our DFT code, r²SCAN+rVV10+SOC single point with band energies, 2 runs (16 atoms, 2×2×2 k-mesh): 19 s (with a search for the band edges over many further k-points) and 29 s (bands at 7 k-points) on 16 vCPUs (Intel Xeon).", "Together these used 25 vCPU-minutes."]}}